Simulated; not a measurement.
{"formula": "SrMgAl2Sn", "space_group": "Imm2", "property": "Mössbauer parameters", "of": {"nucleus": "119Sn"}, "method": {"name": "r²SCAN", "program": "dft", "known_error": "In our tests its isomer shifts missed 27 measured ones by 0.12 mm/s on average, and its splittings were typically a quarter off, and too large for tin(II)."}, "notes": ["The parameters are for atoms at rest. Velocities are for the γ ray of 23.87 keV. The splitting has the sign of eQVzz, for the excited level's tabulated quadrupole moment Q of −132 mb (Stone, IAEA, INDC(NDS)-0833, 2021).", "The isomer shift is against CaSnO₃ or SnO₂, from the density at the nucleus by a straight line that is fitted to the measured shifts of 27 sites. How well it ranks similar crystals hasn't been tested.", "Spin–orbit coupling is left out, which can move the gradients at and beside Sn. In our tests it moved some heavy elements' by next to nothing, and Bi's in Bi₂Se₃ by over half."], "values": {"sites": {"Sn": {"isomer_shift_mm_per_s": 1.85, "quadrupole_splitting_mm_per_s": 1.15, "Vzz_1e21_V_per_m2": -13.8, "asymmetry": 0.2, "Vzz_axis": "along a"}}}, "structure": {"cell": {"a": 4.602, "b": 4.637, "c": 11.762}, "sites": [["Sr", "2a", 0, 0, 0], ["Mg", "2b", 0, 0.5, 0.254], ["Al", "2a", 0, 0, 0.3808], ["Al", "2b", 0, 0.5, 0.7588], ["Sn", "2a", 0, 0, 0.611]], "relaxed_in": "r²SCAN", "starting_structure": "a calculated one from the Alexandria database"}, "ground_state": {"method": "r²SCAN", "program": "dft", "energy_above_hull_meV_per_atom": 84, "magnetic_order": "none"}, "notes_on_the_results": {"notes": ["By Löwdin's projections, Sn's valence shell holds 1.32 s and 3.27 p electrons, of which the p orbital along the axis of Vzz holds 1.31 electrons, and the two across it 0.98 each on average. These counts move charge from anions to cations, so they compare only between sites with like neighbours, and to about 0.03 electron. In our tests such counts followed large changes of a gradient, but not always those of about 10%. In a few test crystals an s electron was worth about +3.6 mm/s of shift, and a p electron −0.4."]}, "run_times": {"this_property": ["r²SCAN single point with electric field gradients (5 atoms, 3,087 k-points): 21 s on 16 vCPUs (Intel Xeon).", "r²SCAN single point with electric field gradients (5 atoms, 1,600 k-points): 56 s on 4 vCPUs (Intel Xeon).", "r²SCAN single point (5 atoms, 864 k-points): 36 s on 4 vCPUs (Intel Xeon).", "Together these used 12 vCPU-minutes."]}}